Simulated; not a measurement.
{"formula": "BaMgAsF", "space_group": "P4/nmm", "property": "point defect", "of": {"defect": "C on As's site"}, "method": {"name": "DD-RSH-CAM supercell at one k-point, with the atoms held where r²SCAN left them after a search in PBEsol, and corrected for its size", "program": "VASP 6.6.1, with our DFT code for the band gap and the permittivities, and pydefect 0.10.1 for the correction", "known_error": "Four deep acceptors' levels were 0.4 to 1.2 eV deeper than measured."}, "notes": ["Charges from +3 to −1 were calculated, in a supercell of 48 atoms whose images lie 9.8 Å apart. There, at one mean-value k-point, away from Γ, VASP relaxed 16 defect structures with PBEsol, and then, with r²SCAN, the best at each charge that the defect held. A relaxation stops, often at its first step in the second functional, once it is predicted to gain under 4 meV more in the first or 8 meV in the second, and that gain is counted. One that runs out of steps may have up to 50 meV left. The size correction (after Kumagai and Oba) uses a static permittivity of 13.1 to 13.7 by axis.", "VASP then ran DD-RSH-CAM on four of the defect's structures and on the perfect cell, with the atoms held. Those are the states that were stable in r²SCAN or might become so, and the hybrid hasn't tested any other charge. The valence-band top is the perfect cell's highest level, moved by r²SCAN's step from its k-point to the true top, and the gap of 2.6 eV is DD-RSH-CAM's by our DFT code. DD-RSH-CAM's share of exact exchange falls from 100% at short range to 18% at long range, which is the inverse of the crystal's electronic permittivity, and is half way between at 0.4 Å.", "Each charge's spin was chosen at a k-point that splits degenerate levels, and in PBEsol unless another came close there, so a higher one may be the true one. Only the nearest neighbours are listed, so longer bonds may be left out.", "In our tests on seven alkali halides, DD-RSH-CAM's gap was within 0.45 eV of the measured one in five, and 0.8 and 1.3 eV too wide in the two fluorides. So this gap may be too wide, and levels may lie nearer one edge or both than is given.", "The remaining notes are on the crystal's structure and ground state.", "The gap in r²SCAN is typically 20 to 30% too narrow, by our tests."], "structure": {"origin_choice": 2, "cell": {"a": 4.397, "c": 9.608}, "sites": [["Ba", "2c", 0.25, 0.25, 0.346], ["Mg", "2a", 0.75, 0.25, 0], ["As", "2c", 0.25, 0.25, 0.8401], ["F", "2b", 0.75, 0.25, 0.5]], "relaxed_in": "r²SCAN", "starting_structure": "a calculated one, made by putting other elements into a structure from the Materials Project or the Crystallography Open Database and relaxing it with the learned potential PET-OMat"}, "values": {"host_band_gap_eV": 2.63, "stable_charges": [1, 0, -1], "transition_levels": [{"charges": "+1/0", "above_valence_band_eV": 0.53, "below_conduction_band_eV": 2.1}, {"charges": "0/-1", "above_valence_band_eV": 1.59, "below_conduction_band_eV": 1.05}]}, "ground_state": {"method": "r²SCAN", "program": "our DFT code", "energy_above_hull_meV_per_atom": 0, "magnetic_order": "none"}, "notes_on_the_results": {"notes": ["As the Fermi level rises through the gap, the defect's charge goes from +1 to 0, then −1. (+1/0) lies 0.53 eV above the valence-band top and 2.10 eV below the conduction-band bottom. (0/−1) lies 1.59 eV above the valence-band top and 1.05 eV below the conduction-band bottom.", "Counting from the valence-band top, the study from r²SCAN's energies, in HSE06's gap of 2.2 eV, has (0/−1) at 1.19 eV. That puts (0/−1) 1.01 eV below HSE06's conduction-band bottom.", "At a charge of −1, it has 4 Mg at 2.19 Å, where As had 4 Mg at 2.68 Å and 4 Ba at 3.59 Å (of which 4 Ba are now 3.87 Å away), and lies 0.6 Å off the site. At a charge of 0, with one unpaired electron and 79% of the atoms' spin on one C, it has 4 Mg at 2.22 Å, where As had 4 Mg at 2.68 Å and 4 Ba at 3.59 Å (of which 4 Ba are now 4.00 Å away), and lies 0.7 Å off the site. At a charge of +1, with two unpaired electrons and 63% of the atoms' spin on one C, it has 4 Mg at 2.23 to 2.27 Å, where As had 4 Mg at 2.68 Å and 4 Ba at 3.59 Å (of which 4 Ba are now 4.07 Å away), and lies 0.8 Å off the site."]}, "run_times": {"this_property": ["Our DFT code, r²SCAN DFPT permittivity and Born charges with their ground state (8 atoms, 72 k-points, further k-points of its own for the field's response): 53 s on 4 vCPUs (AMD EPYC).", "Our DFT code, RPA@r²SCAN dielectric matrix at one q-point with its ground state (8 atoms, 4 k-points, 775 empty bands, 150 eV screening cutoff): 11 s on 16 vCPUs (AMD EPYC).", "Our DFT code, DD-RSH-CAM single point (8 atoms, 64 k-points): 16 s on 16 vCPUs (AMD EPYC).", "Our DFT code, r²SCAN single point (8 atoms, 64 k-points): 8 s on 4 vCPUs (AMD EPYC).", "Our DFT code, HSE06 single point (8 atoms, 64 k-points): 23 s on 16 vCPUs (AMD EPYC).", "Our DFT code, r²SCAN single point with band energies (8 atoms, 147 k-points, bands at 4 k-points): 8 s on 4 vCPUs (AMD EPYC).", "Our DFT code, r²SCAN DFPT Γ-point phonons, permittivity and Born charges with their ground state (8 atoms, 72 k-points, further k-points of its own for the field's response): 32 s on 16 vCPUs (AMD EPYC).", "pydefect, finite-size charge corrections, 21 runs: 2 to 4 s each on 4 vCPUs (AMD EPYC), summing to 60 s.", "Its runs, timed or not, include those on the perfect crystal, and the semilocal search for the defect's structures."]}}